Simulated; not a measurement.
{"formula": "Sr2ZrIrO6", "space_group": "I4/m", "property": "vacancy", "of": {"defect": "O vacancy", "site": ["O", "8h", 0.2142, 0.2959, 0], "charge": 0}, "method": {"name": "r²SCAN supercell, relaxed in a fixed cell", "program": "our DFT code", "known_error": "In 25 pure metals the vacancy's energy was 0.3 eV from the measured one on average and up to 1.1 eV off, and O's in twelve oxides 0.8 eV and up to 1.9; no alloy or metallic compound was checked, and of magnetic compounds only two oxides, whose O vacancies were 0.3 and 0.9 eV too high."}, "notes": ["It is in a ferromagnetic supercell of 60 atoms that repeats every 9.8 Å.", "In the compound the chemical potential of O is at most its element's, and wherever it is lower, the vacancy costs less by as much.", "An element's sites are numbered in the order in which the structure lists them.", "The values leave out spin–orbit coupling.", "The remaining notes are on the crystal's structure and ground state.", "Without a U, r²SCAN can turn an insulating oxide or halide with moments into a metal.", "The magnetic orders were compared without spin–orbit coupling, which is strong on Ir, and can change which is lowest.", "r²SCAN can give a metal moments that are too large, or that the real one lacks, and can choose the wrong order."], "caution": "The crystal's structure or ground state is in some doubt; see the notes after the results.", "values": {"formation_energy_with_its_atom_put_in_its_element_eV": 4.29, "the_same_with_no_atom_moved_eV": 5.01, "element_as": "O₂ molecules", "change_of_net_moment_muB": 0.0}, "structure": {"cell": {"a": 5.663, "c": 8.141}, "sites": [["Sr", "4d", 0, 0.5, 0.25], ["Zr", "2a", 0, 0, 0], ["Ir", "2b", 0, 0, 0.5], ["O", "4e", 0, 0, 0.2538], ["O", "8h", 0.2142, 0.2959, 0]], "relaxed_in": "r²SCAN", "starting_structure": "a calculated one, made by putting other elements into a structure from the Materials Project or the Crystallography Open Database and relaxing it with the learned potential PET-OMat"}, "ground_state": {"method": "r²SCAN", "program": "our DFT code", "energy_above_hull_meV_per_atom": 0, "magnetic_order": "ferromagnetic"}, "repeats": [{"of": "a vacancy", "report": ["Vacancy of O, by VASP in r²SCAN, with the atoms where our DFT code left them: 4.29 eV, against O₂ molecules. It leaves the crystal's net moment as it is.", "It ran on the relaxation's k-points, where it gave 4.29 eV, and takes the first calculation's correction for finer ones. Its own bands weren't checked for crowding by electrons or holes.", "The repeat keeps the first calculation's atoms and supercell, so it doesn't show whether a lower form was missed, or test the supercell's size."]}], "notes_on_the_results": {"notes": ["Of the sites that DFT relaxed, the cheapest is O2.", "Relaxing moves the nearest atoms: 1 Ir by 0.16 Å inwards; 1 Zr by 0.09 Å outwards.", "A learned potential (PET-OMat) gave DFT its first guesses, and found no other low minimum by pushing the atoms around this vacancy. Also relaxed: O1, 0.01 eV higher (its largest move is O's 0.21 Å).", "The remaining notes are on the crystal's structure and ground state.", "The Ir ions lie on a symmetry axis and, by a rough count from the net moment, may have their d level partly filled. Uniform strains that split it led to no clearly lower state, but no run started from a Jahn–Teller distortion that alternates from ion to ion. So r²SCAN could have missed a gap that needs such a distortion, or an order of the orbitals or charges.", "Spin–orbit coupling takes the ground state's largest spin moment from 0.46 to 0.15 μB."]}, "run_times": {"this_property": ["The learned potential PET-OMat, relaxations of a supercell with a vacancy (59 atoms, 2 defect positions): 52 s on 16 vCPUs (Intel Xeon).", "Our DFT code, r²SCAN relaxation in a fixed cell, 3 runs (3×3×3 k-mesh, spin-polarised): from 1.9 min to 2.4 min (both of those: 59 atoms, 6 steps) on 16 vCPUs (AMD EPYC), summing to 6.6 min.", "Our DFT code, r²SCAN single point, 8 runs (spin-polarised): from 63 s (10 atoms, 1,260 k-points) to 12 min (59 atoms, 210 k-points) on 16 vCPUs, summing to 34 min.", "Our DFT code, r²SCAN single point (10 atoms, 162 k-points, spin-polarised): 14 s on 4 vCPUs (AMD EPYC).", "Together these used 11 vCPU-hours.", "Its runs, timed or not, include those on the perfect crystal, but not any shared ones behind its element's energy."]}}